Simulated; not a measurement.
{"formula": "Rb2Mg(H2P2O7)2·2H2O", "space_group": "P-1", "property": "Bader charges", "method": {"name": "r²SCAN, with Bader's analysis of the density", "program": "our DFT code", "known_error": "In our tests on over 100 crystals, our DFT code's and VASP's mean charges of an element differed by 0.01 e in the median, and by about 0.3 e at most, in perchlorates, where our DFT code's match a calculation with all the electrons."}, "notes": ["Sites are numbered by element in the order of the structure's list, and are given only where an element's atoms differ by 0.05 e or more.", "A Bader charge is not an oxidation state: in a salt it's usually smaller, and in an alloy it also counts how the atoms share the space.", "Our own script averages the atoms' charges, and gives any maximum of the density on a bond between two like atoms of a non-metal or metalloid to those atoms.", "The remaining notes are on the crystal's structure and ground state.", "The gap in r²SCAN is typically 20 to 30% too narrow, by our tests."], "values": {"mean_charges_e": {"Rb": 0.91, "Mg": 1.79, "H": 0.65, "P": 3.87, "O": -1.52}, "charges_of_unlike_sites_e": {"O1": -1.31, "O2": -1.61, "O3": -1.6, "O4": -1.53, "O5": -1.54, "O6": -1.49, "O7": -1.59, "O8": -1.49}, "mean_basin_volumes_Å3": {"Rb": 27.1, "Mg": 4.6, "H": 1.5, "P": 2.9, "O": 17.5}}, "structure": {"cell": {"a": 6.925, "b": 7.403, "c": 7.76, "alpha": 81.58, "beta": 70.35, "gamma": 85.1}, "sites": [["Rb", "2i", 0.3979, 0.7763, 0.2114], ["Mg", "1a", 0, 0, 0], ["H", "2i", 0.1233, 0.1852, 0.6459], ["H", "2i", 0.121, 0.3185, 0.7877], ["H", "2i", 0.2411, 0.4611, 0.0389], ["H", "2i", 0.4231, 0.2338, 0.4165], ["P", "2i", 0.1548, 0.2328, 0.2563], ["P", "2i", 0.2618, 0.6919, 0.7456], ["O", "2i", 0.0626, 0.2073, 0.7749], ["O", "2i", 0.087, 0.7273, 0.6473], ["O", "2i", 0.1857, 0.1136, 0.1078], ["O", "2i", 0.2339, 0.1564, 0.411], ["O", "2i", 0.2418, 0.4983, 0.842], ["O", "2i", 0.2504, 0.4231, 0.1686], ["O", "2i", 0.2469, 0.8373, 0.8654], ["O", "2i", 0.4551, 0.7088, 0.5689]], "relaxed_in": "r²SCAN", "starting_structure": "a calculated one from the Materials Project"}, "ground_state": {"method": "r²SCAN", "program": "our DFT code", "energy_above_hull_meV_per_atom": 0, "magnetic_order": "none"}, "notes_on_the_results": {"notes": ["The basins leave out 2% of the cell, where the density is under 0.001 electrons per bohr³."]}, "run_times": {"this_property": ["Our DFT code, r²SCAN single point with Bader charges (31 atoms, 120 k-points): 21 s on 16 vCPUs (AMD EPYC)."]}}